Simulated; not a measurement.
{"formula": "Ca2MnPt3Ge4", "space_group": "P-4m2", "property": "surface energy and work function", "of": {"face": "(0 0 1)", "terminations": ["Ca, with Ge at 1.21 Å beneath it as cut", "Pt, with 2 Ge at 1.33 Å beneath it as cut"]}, "method": {"name": "r²SCAN on a slab", "program": "dft", "known_error": "In our r²SCAN tests on four faces of Fe and Ni, work functions were 0.25 to 1.0 eV too low, and Fe's mean surface energy matched measurement; other magnets' are untested."}, "notes": ["The slab was started in the crystal's magnetic order, and no other was tried at the face.", "The surface stress is rough: in our test on one face of a metal, it went from 0.8 to 1.9 N/m with the mesh and the thickness.", "The moments are sizes, for each element's outermost atoms, however deep those lie. Each is within a sphere whose radius is about 0.4 of its atom's shortest bond, so a change in that bond at the face changes the value by that alone.", "The cut breaks 22.3 Ca–Ge (3.36 Å), 22.3 Ca–Pt (3.26 Å) and 5.6 Pt–Ge (2.49 Å) bonds per nm², for the two new faces together.", "The slab's two sides differ, so its energy and stress are their means, and any pair of numbers is in the order of the terminations.", "The slab is bare and stoichiometric. A learned potential (PET-OMat) chose its cut and starting positions, from which r²SCAN relaxed it, with its middle held. A reconstruction may have been missed, and no other thickness was tried.", "The values leave out spin–orbit coupling.", "The remaining notes are on the crystal's structure and ground state.", "r²SCAN can give a metal moments that are too large, or that the real one lacks, and can choose the wrong order."], "caution": "The crystal's structure or ground state is in some doubt; see the notes after the results.", "values": {"mean_surface_energy_J_per_m2": 1.3, "work_function_eV": [2.52, 4.77], "mean_tensile_surface_stress_averaged_over_directions_N_per_m": 0.3, "outer_atoms_move_out_from_slab_middle_A": [{"Ca": -0.34}, {"Pt": -0.12}], "moment_within_spheres_of_topmost_atoms_μB": [{"Mn": 3.73}, {"Mn": 3.73}], "their_moment_within_spheres_in_the_crystal_μB": [{"Mn": 3.72}, {"Mn": 3.72}]}, "structure": {"cell": {"a": 4.236, "c": 10.479}, "sites": [["Ca", "2g", 0, 0.5, 0.2508], ["Mn", "1a", 0, 0, 0], ["Pt", "1b", 0.5, 0.5, 0], ["Pt", "2g", 0, 0.5, 0.6273], ["Ge", "1c", 0.5, 0.5, 0.5], ["Ge", "1d", 0, 0, 0.5], ["Ge", "2g", 0, 0.5, 0.8646]], "relaxed_in": "r²SCAN", "starting_structure": "a calculated one from the Alexandria database", "slab": {"atoms": 10, "thickness_A": 10.5, "surface_cell": {"a": 4.24, "b": 4.24, "gamma": 90.0}}}, "ground_state": {"method": "r²SCAN", "program": "dft", "energy_above_hull_meV_per_atom": 20, "magnetic_order": "ferromagnetic", "kind_of_order_is_decided_in_this_method": false}, "notes_on_the_results": {"notes": ["Another cut of this face gives 1.24 J/m², as the mean of its two sides.", "The remaining notes are on the crystal's structure and ground state.", "The magnetic order is undecided, since the lowest states are too close to rank with confidence."]}, "run_times": {"this_property": ["The learned potential PET-OMat, first guess at the structure, which DFT may not use (10 atoms): 9 s on 4 vCPUs (AMD EPYC).", "The learned potential PET-OMat, screening and relaxations of candidate slabs, 3 runs (at most 96 atoms): from 28 s (1 face) to 2.1 min (13 faces) on 16 vCPUs (Intel Xeon), summing to 3.1 min.", "r²SCAN relaxation in a fixed cell, 4 runs (spin-polarised, cell with vacuum): from 46 s (10 atoms, 81 k-points, 4 steps) to 7.4 min (50 atoms, 21 k-points, 7 steps) on 16 vCPUs (Intel Xeon), summing to 12 min.", "r²SCAN single point, 8 runs (spin-polarised): from 60 s (10 atoms, 1,248 k-points) to 5.7 min (50 atoms, 50 k-points, cell with vacuum) on 16 vCPUs (Intel Xeon), summing to 19 min.", "Together these used 9.0 vCPU-hours.", "These runs were for 4 cuts of its faces together."]}}